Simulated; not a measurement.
{"formula": "MgSb2F12", "space_group": "C2", "property": "relaxed structure and formation energy", "method": {"name": "r²SCAN+rVV10", "program": "dft", "known_error": "On layered crystals in our tests, it missed measured formation enthalpies by 0.08 eV per atom and volumes by 1.9% on average; but in 131 F-rich crystals, r²SCAN+rVV10, mostly without a U, made every volume smaller than the measured one, by 6% on average. Its competing phases and elements may have used one too. Put on one zero, their energies agreed within 0.13 meV per atom in nine of ten, but about one magnetic run in fifty ended in another state."}, "notes": ["A learned potential took the relaxation's first steps, and DFT finished it. No distortion of lower symmetry was looked for, except any that an order of spins or orbitals brings, so the crystal may be unstable against one.", "The values with spin–orbit coupling rest on a further run, with no atom moved. All the others leave it out.", "The hull is built from a list of measured and predicted phases of these elements, in the same method. Most of those were relaxed by a learned potential and then loosely by DFT, which in a few left the potential's cell as it was.", "A label such as F1 counts that element's sites, in the structure's order.", "The formation energy is relative to hcp Mg, rhombohedral Sb and F₂ molecules.", "The gap of a halide in r²SCAN+rVV10 is typically 25 to 35% too narrow, by our tests."], "caution": "Some of these results are doubtful; see the notes after them.", "values": {"formation_energy_eV_per_atom": -2.782, "energy_above_hull_meV_per_atom": 9, "cohesive_energy_eV_per_atom": 3.99, "band_gap_eV": 5.38, "gap_is_direct": false, "least_direct_gap_eV": 5.41, "density_g_per_cm3": 4.36, "volume_Å3_per_atom": 12.59, "magnetic_order": "none", "formation_energy_with_spin_orbit_eV_per_atom": -2.776, "band_gap_with_spin_orbit_eV": 5.39, "least_direct_gap_with_spin_orbit_eV": 5.41, "dimensions_of_bonding": 2, "is_polar": true, "nearest_neighbours_Å": {"Sb–F": 1.85, "Mg–F": 2.0}, "neighbours": {"Mg": "6 F at 2.00 Å [MgF₆ octahedron, angles 85 to 97°]", "Sb": "6 F (3 at 1.85 and 3 at 1.96 Å) [SbF₆ octahedron, angles 83 to 97°]", "F1, F2 and F3": "1 Sb at 1.96 Å and 1 Mg at 2.00 Å", "F4, F5 and F6": "1 Sb at 1.85 Å"}, "shortest_distances_of_other_pairs_Å": {"Mg–Sb": 3.71}, "lowest_mixture_of_other_formulas": [{"formula": "SbF5", "space_group": "I4/m", "share_of_atoms": 0.8, "formation_energy_eV_per_atom": -2.438, "structure_is_by_analogy": true}, {"formula": "MgF2", "space_group": "P4_2/mnm", "share_of_atoms": 0.2, "formation_energy_eV_per_atom": -3.872, "structure_is_from": "the Materials Project"}], "energy_above_that_mixture_meV_per_atom": -57}, "structure": {"cell": {"a": 4.894, "b": 8.456, "c": 9.285, "beta": 100.61}, "sites": [["Mg", "2a", 0, 0, 0], ["Sb", "4c", 0.0932, 0.6668, 0.2653], ["F", "4c", 0.0931, 0.8254, 0.8723], ["F", "4c", 0.1255, 0.5188, 0.872], ["F", "4c", 0.1487, 0.1558, 0.8724], ["F", "4c", 0.1986, 0.6712, 0.6326], ["F", "4c", 0.202, 0.3289, 0.6339], ["F", "4c", 0.2149, 0.0009, 0.6329]], "relaxed_in": "r²SCAN+rVV10", "before_relaxation": {"source": "a guess, made by putting other elements into another crystal's structure, and relaxing or resizing it with learned potentials", "space_group": "P1", "cell": {"a": 4.968, "b": 4.986, "c": 9.5, "alpha": 78.31, "beta": 81.93, "gamma": 60.15}, "sites": [["Mg", "1a", 0, 0, 0], ["Sb", "1a", 0.3137, 0.2411, 0.2587], ["Sb", "1a", 0.3511, 0.4293, 0.7429], ["F", "1a", 0.0298, 0.7797, 0.6449], ["F", "1a", 0.0374, 0.604, 0.1241], ["F", "1a", 0.0456, 0.3611, 0.8791], ["F", "1a", 0.2996, 0.9969, 0.1237], ["F", "1a", 0.3205, 0.6981, 0.8767], ["F", "1a", 0.3217, 0.5193, 0.3601], ["F", "1a", 0.3632, 0.1372, 0.6439], ["F", "1a", 0.6197, 0.8763, 0.357], ["F", "1a", 0.6445, 0.2601, 0.1244], ["F", "1a", 0.6557, 0.0938, 0.8769], ["F", "1a", 0.6745, 0.4772, 0.6395], ["F", "1a", 0.9741, 0.2209, 0.3589]]}}, "notes_on_the_results": {"notes": ["The crystal's relaxation began in space group P1 with 15 atoms in the primitive cell, and ended within 0.03 Å of the higher symmetry of space group C2.", "Through its 6 F, Mg shares corners with 6 Sb. Through its 6 F, Sb shares corners with 3 Mg.", "The strongest bonds, judged by their lengths, form layers, and the shortest contact between those is F–F at 2.84 Å.", "The crystal lies 9 meV per atom above another structure of this formula, one built by analogy with a form of MnSb₂F₁₂, in space group P-1. That structure has a formation energy of −2.791 eV per atom and 12.7 Å³ per atom, and is listed with 15 atoms in its primitive cell. On its own mesh of k-points, that structure's gap is 5.5 eV in r²SCAN+rVV10.", "No moments survive from a start with parallel spins.", "The band gap is indirect, from a point near k = (0.29, 1, −0.23) to Γ. The least direct gap lies at Γ. Here k is in the reciprocal axes of the conventional cell."]}, "run_times": {"relaxation_and_ground_state": ["The learned potential PET-MAD, first guess at the structure, which DFT may not use (15 atoms): 20 s on 4 vCPUs (AMD EPYC).", "r²SCAN+rVV10 single point (15 atoms, 60 k-points, spin-polarised): 11 s on 16 vCPUs (AMD EPYC).", "r²SCAN+rVV10 single point (15 atoms, 32 k-points): 17 s on 4 vCPUs (AMD EPYC).", "r²SCAN+rVV10 relaxation, 3 runs (15 atoms): from 7 s (60 k-points, 2 steps) to 19 s (224 k-points, 2 steps) on 16 vCPUs (AMD EPYC), summing to 43 s.", "r²SCAN+rVV10 single point with band energies, 2 runs (15 atoms, 60 k-points): 9 s (bands at 30 k-points) and 23 s (bands at 209 k-points) on 16 vCPUs (AMD EPYC).", "r²SCAN+rVV10+SOC single point with band energies (15 atoms, 32 k-points, bands at 15 k-points): 18 s on 16 vCPUs (AMD EPYC).", "Together these used 30 vCPU-minutes."]}}